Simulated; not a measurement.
{"formula": "Ba4BiSbO", "space_group": "I4mm", "property": "lattice thermal conductivity", "of": {"temperature_K": 300}, "method": {"name": "the phonons' Boltzmann equation with three-phonon, four-phonon and isotope scattering, and wave-like tunnelling between branches, on forces from r²SCAN+rVV10", "program": "The DFT code, phono3py 4.13 and FourPhonon 1.3, with our own scripts for the force constants", "known_error": "In our test of r²SCAN near 300 K on 44 crystals that are bonded in three dimensions, it lay typically 13% above single crystals' measured values and 50% above polycrystals', and one in ten was off by a factor of 2."}, "notes": ["Bi and Sb are ordered here on sites with like surroundings, over which a real sample may mix them at random. The conductivity is the ordered model's. Scattering by disorder is left out, so the disordered alloy's may be several times lower, above all where it mixes unlike masses.", "The conductivity is a mean over directions, for the perfect lattice as it is at 0 K, whether or not that survives to this temperature.", "The force constants were fitted to the forces in 148 randomly displaced supercells, with Born charges found by perturbation theory with r²SCAN.", "The strongest bonds set the cubic forces' share, which says little of a loosely held atom.", "The carriers' medians are weighted by the heat that each mode carries, and that of the free path needn't be the product of the other two. These medians follow whichever modes still carry the heat, so more scattering can raise them.", "Branches are counted from the lowest at each wavevector.", "The phonons' mesh has 1,350 wavevectors, and a listed mode's share of the heat is that of all its equivalent wavevectors together. The modes nearest Γ also stand for the longer waves that the mesh misses, so their shares, and those of the lowest frequencies, depend on the mesh.", "Tunnelling between branches is in the conductivity, and is left out of the shares of the heat and of the medians.", "An element's sites are numbered in the order in which the structure lists them.", "Wavevectors q are in the reciprocal axes of the conventional cell.", "The vibrations are calculated without spin–orbit coupling, which can shift them with such heavy atoms.", "The remaining notes are on the crystal's structure and ground state.", "The ground state's two gaps alone don't show whether spin–orbit coupling has inverted the bands.", "Without spin–orbit coupling, the gap in r²SCAN+rVV10 of a compound of Pb, Bi or Po can be far wider than the real one, as it is in PbTe and Bi₂Te₃.", "With spin–orbit coupling a gap in r²SCAN+rVV10 is usually too narrow, unless the bands are inverted, so it needn't be nearer the real one than the gap without."], "structure": {"cell": {"a": 5.237, "c": 18.701}, "sites": [["Ba", "2a", 0, 0, 0], ["Ba", "2a", 0, 0, 0.3462], ["Ba", "4b", 0, 0.5, 0.1625], ["Bi", "2a", 0, 0, 0.8028], ["Sb", "2a", 0, 0, 0.5291], ["O", "2a", 0, 0, 0.1426]], "relaxed_in": "r²SCAN+rVV10", "starting_structure": "a calculated one, made by putting other elements into a structure from the Materials Project or the Crystallography Open Database and relaxing it with the learned potential PET-OMat"}, "values": {"conductivity_W_per_m_K": 1.3, "conductivity_by_axis_W_per_m_K": {"a": 1.5, "b": 1.5, "c": 0.91}, "isotopically_pure_conductivity_W_per_m_K": 1.3, "conductivity_in_100_nm_grains_W_per_m_K": 1.0, "conductivity_by_axis_within_one_100_nm_grain_W_per_m_K": {"a": 1.2, "b": 1.2, "c": 0.66}, "frequency_below_which_heat_is_carried_in_100_nm_grains_cm-1": {"50%": 41, "90%": 131}, "percent_of_heat_by_the_lowest_three_branches_in_100_nm_grains": 59, "lattice_thermal_diffusivity_mm2_per_s": 1.2, "isochoric_heat_capacity_MJ_per_m3_K": 1.1, "heat_carriers": {"median_free_path_nm": 17, "median_speed_km_per_s": 1.6, "median_lifetime_ps": 11, "percent_of_heat_capacity_that_carries_half_the_heat": 1.7}, "frequency_below_which_heat_is_carried_cm-1": {"50%": 34, "90%": 99}, "percent_of_heat_by_frequency_cm-1": {"0 to 25": 34, "25 to 50": 35, "50 to 75": 14, "75 to 100": 7, "100 to 125": 2, "125 to 150": 2, "150 to 175": 0, "175 to 200": 0, "200 to 225": 0, "225 to 250": 2, "over 250": 4}, "percent_of_heat_by_branch": {"1": 26, "2": 20, "3": 22, "4": 2, "5": 3, "6": 2, "7 to 21": 25}, "modes_that_carry_the_most_heat": [{"branch": 1, "at": "q = (1/15, 0, 0)", "equivalent_wavevectors": 4, "frequency_cm-1": 7, "speed_km_per_s": 1.8, "lifetime_ps": 190, "percent_of_heat": 3.7}, {"branch": 3, "at": "q = (1/15, 0, 1/3)", "equivalent_wavevectors": 8, "frequency_cm-1": 22, "speed_km_per_s": 2.9, "lifetime_ps": 21, "percent_of_heat": 2.5}, {"branch": 3, "at": "q = (1/15, 0, 0)", "equivalent_wavevectors": 4, "frequency_cm-1": 14, "speed_km_per_s": 3.3, "lifetime_ps": 36, "percent_of_heat": 2.4}, {"branch": 3, "at": "q = (1/15, 1/15, 1/3)", "equivalent_wavevectors": 8, "frequency_cm-1": 26, "speed_km_per_s": 2.9, "lifetime_ps": 20, "percent_of_heat": 2.0}, {"branch": 3, "at": "q = (2/15, 1/15, 1/3)", "equivalent_wavevectors": 16, "frequency_cm-1": 35, "speed_km_per_s": 2.8, "lifetime_ps": 14, "percent_of_heat": 2.0}, {"branch": 2, "at": "q = (1/15, 0, 1/3)", "equivalent_wavevectors": 8, "frequency_cm-1": 13, "speed_km_per_s": 1.8, "lifetime_ps": 37, "percent_of_heat": 1.7}, {"branch": 3, "at": "q = (0, 0, 1/3)", "equivalent_wavevectors": 2, "frequency_cm-1": 19, "speed_km_per_s": 3.1, "lifetime_ps": 36, "percent_of_heat": 1.6}, {"branch": 1, "at": "q = (1/15, 1/15, 0)", "equivalent_wavevectors": 4, "frequency_cm-1": 10, "speed_km_per_s": 1.8, "lifetime_ps": 91, "percent_of_heat": 1.6}], "heat_capacity_weighted_anharmonic_linewidth_percent_of_frequency": 3.1, "cubic_forces_at_classical_thermal_displacements_percent_of_harmonic": 19, "four_phonon_percent_of_heat_carrying_phonons_scattering": 10, "tunnelling_percent_of_conductivity": 7}, "ground_state": {"method": "r²SCAN+rVV10", "program": "dft", "energy_above_hull_meV_per_atom": 0, "magnetic_order": "none"}, "notes_on_the_results": {"notes": ["The conductivity would be 13% higher without four-phonon scattering, and unchanged in the relaxation-time approximation.", "Our own correction for the longest sound waves, which phono3py's mesh samples poorly, gives 9% of the conductivity.", "The grains' walls are taken to scatter every phonon. The conductivity in grains includes 0.10 W/(m K) of tunnelling, which was calculated again with the walls' scattering added to the modes' widths. The values by axis within one grain include tunnelling.", "Tunnelling isn't calculated again for the mean values without four-phonon scattering and with one isotope of each element, but is held at 0.10 W/(m K).", "By the fitted force constants, the lowest optical mode at Γ is 48 cm⁻¹, moving the atoms mostly perpendicular to c, with 47% of its kinetic energy on Ba (19% on Ba2 and 18% on Ba1), 41% on Bi and 12% on Sb; and the lowest mode of the waves that double the cell, at the zone-boundary point q = (0, 0, 1), is 23 cm⁻¹, moving the atoms mostly perpendicular to c, with 56% of its kinetic energy on Ba (40% on Ba3 and 10% on Ba1), 28% on Bi and 15% on Sb. Under 40 cm⁻¹ the fit can be off by tens of cm⁻¹, and can hide a weak instability. A mode can be low because its atoms are heavy, so these shares needn't show which atom is held most loosely.", "A separate calculation of its harmonic spectrum, by frozen waves, found no imaginary mode at its own wavevectors."]}, "run_times": {"this_property": ["Drawing of randomly displaced supercells: 1 s on 4 vCPUs (AMD EPYC).", "r²SCAN+rVV10 single point, 148 runs: from 7 s (28 atoms, 2×2×2 k-mesh) to 23 s (35 atoms, 2×2×2 k-mesh) on 16 vCPUs (AMD EPYC), summing to 29 min.", "r²SCAN+rVV10 single point, 4 runs (21 atoms, 8 k-points): 19 s each on 4 vCPUs (AMD EPYC), summing to 76 s.", "r²SCAN DFPT permittivity and Born charges with their ground state (7 atoms, 100 k-points, 600-point k-mesh for the density and further k-points of its own for the field's response): 1.8 min on 4 vCPUs (Intel Xeon 6975P-C).", "phono3py and FourPhonon, phonon Boltzmann transport with three-phonon scattering and randomly sampled four-phonon processes, after a fit of force constants to given forces (7 atoms, 1,350 three-phonon q-points): 3.9 min on 16 vCPUs (AMD EPYC).", "Together these used 9.0 vCPU-hours."]}}